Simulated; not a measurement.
{"formula": "Cs2Li2SnCl6", "space_group": "C2/m", "property": "spin–orbit splittings at the band edges", "method": {"name": "r²SCAN with spin–orbit coupling", "program": "dft", "known_error": "In our tests on 11 semiconductors with no atom heavier than tellurium, r²SCAN's split-off energies were typically 5% under the measured ones (in Carrier and Wei, arXiv:cond-mat/0403409), while its gaps are usually too narrow, and its spin splittings have had only one test against measurement (Sakano et al., arXiv:1205.3005)."}, "notes": ["The bands, and so the gap, were made self-consistent with spin–orbit coupling, with no atom moved.", "The crystal has an inversion, which with time reversal keeps every level twofold, so no band's spins are split.", "Coordinates of k are in the reciprocal axes of the conventional cell.", "The remaining notes are on the crystal's structure and ground state.", "The gap of a halide in r²SCAN+rVV10 is typically 25 to 35% too narrow, by our tests."], "structure": {"cell": {"a": 12.996, "b": 7.449, "c": 7.738, "beta": 116.19}, "sites": [["Cs", "4i", 0.219, 0, 0.6857], ["Li", "4i", 0.4318, 0, 0.2606], ["Sn", "2a", 0, 0, 0], ["Cl", "4i", 0.2422, 0, 0.1602], ["Cl", "8j", 0.0357, 0.252, 0.2923]], "relaxed_in": "r²SCAN+rVV10", "starting_structure": "a calculated one from the Alexandria database"}, "values": {"r²SCAN_gap_without_the_coupling_eV": 3.68, "r²SCAN_gap_with_the_coupling_eV": 3.61, "valence_top_at": "near k = (0, 0.42, 0.5)", "conduction_bottom_at": "zone-boundary point k = (0.5, 0.5, 0)", "valence_spin_splitting_meV": 0, "valence_spin_splitting_coefficient_α_eV_Å": 0, "conduction_spin_splitting_meV": 0, "conduction_spin_splitting_coefficient_α_eV_Å": 0}, "ground_state": {"method": "r²SCAN+rVV10", "program": "dft", "energy_above_hull_meV_per_atom": 74, "magnetic_order": "none"}, "notes_on_the_results": {"notes": ["Without the coupling, neither edge is a threefold level that lies clear of the other bands, so no split-off energy is given."]}, "run_times": {"this_property": ["r²SCAN single point, 2 runs (11 atoms): 6 s (3×3×3 k-mesh) and 10 s (120 k-points) on 4 vCPUs (Intel Xeon).", "r²SCAN single point with band energies (11 atoms, 3×3×3 k-mesh, bands at 77 k-points): 10 s on 16 vCPUs (Intel Xeon).", "r²SCAN single point with band energies, 2 runs (11 atoms, 3×3×3 k-mesh): 13 s (bands at 15 k-points) and 14 s (bands at 38 k-points) on 4 vCPUs (Intel Xeon).", "r²SCAN+SOC single point with band energies (11 atoms, 3×3×3 k-mesh, with a search for the band edges over many further k-points): 17 s on 16 vCPUs (Intel Xeon).", "Together these used 10 vCPU-minutes."]}}